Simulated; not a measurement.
{"series": "A free film of a compound in the phase polar orthorhombic (Pca2₁) with (001) faces, 6 layers of cations thick, at +1.5% biaxial strain, bare", "what_changes": "the compound", "about": "These values are gathered from the members' own records, and the series may have further members that aren't given here. A pair of members is compared in the methods that have both. The methods disagree on it if two put it in opposite orders, each by more than any stated margin, and it's otherwise too close to tell if one is within that margin. Signs are counted likewise. A percentage is null where the mean size is within the margin. Agreement between methods doesn't show that they're right.", "quantities": [{"quantity": "the film's energy over the compound's usual crystal, in meV per cation", "methods_and_checks": ["Single points, in VASP unless another code is named, on r²SCAN+rVV10 structures that the learned potential PET-MAD searched, at 0 K with static nuclei. One-shot HSE06 is HSE06's energy and levels on r²SCAN+rVV10's orbitals, without self-consistency. r²SCAN+rVV10's bare surface energies, as means over Wulff shapes, against 17 measured on oxides, nearly all by calorimetry on powders: 28% off on average (our mark is 25%), and 7 are too large in size; the changes between them are 79% off (mark 50%), and 37 of 49 go the right way. This missed our marks. The measurements disagree too: monoclinic ZrO2 has 3.45 J/m² by its heat of solution (Radha et al., 2009), and 1.93 by that of adsorbing water (Drazin and Castro, 2015). r²SCAN+rVV10's shifts of the outer atoms, against 18 from diffraction on TiO2, Al2O3, MgO and ZnO: 64% off on average (our mark is 40%), and 12 are too large in size; 16 of 18 have the right sign. This missed our marks. A search with twice the effort, from another seed, found a lower form, by over 0.02 J/m², in 0 of 40 bare films that keep their phase. The largest gain was 0.00 J/m², or 0% of their mean surface energy. The records give the forms so found, but a film with no such start may have missed as much."], "members": [{"member": "HfO2", "note": "It has left its phase, as it was cut, and its middle fits the monoclinic (P2₁/c) crystal.", "r²SCAN+rVV10": 600.7, "r²SCAN": 524.0, "PBEsol": 504.4, "LDA": 596.8, "one-shot HSE06": 486.3, "HSE06": 485.2}, {"member": "ZrO2", "note": "It has left its phase, as it was cut, and its middle fits the monoclinic (P2₁/c) crystal.", "r²SCAN+rVV10": 551.5, "r²SCAN": 479.6, "PBEsol": 472.5, "LDA": 564.9, "one-shot HSE06": 457.0, "HSE06": 456.7}, {"member": "Hf0.5Zr0.5O2", "note": "It has left its phase, as it was cut, and its middle fits the monoclinic (P2₁/c) crystal.", "r²SCAN+rVV10": 580.0, "r²SCAN": 505.3, "PBEsol": 491.5, "LDA": 583.6, "one-shot HSE06": 473.7, "HSE06": 472.7}], "agreement": {"margin": 3.0, "all methods": {"on_each_member's_sign": {"agree": 3, "disagree": 0}, "on_each_pair's_order": {"agree": 3, "disagree": 0}}, "r²SCAN against r²SCAN+rVV10": {"on_each_member's_sign": {"agree": 3, "disagree": 0}, "on_each_pair's_order": {"agree": 3, "disagree": 0}, "mean_difference": -74.4, "mean_absolute_difference_as_percent_of_the_mean_size": 12.9, "mean_absolute_difference_in_changes_between_members_as_percent_of_their_mean_size": 9.8}, "PBEsol against r²SCAN+rVV10": {"on_each_member's_sign": {"agree": 3, "disagree": 0}, "on_each_pair's_order": {"agree": 3, "disagree": 0}, "mean_difference": -87.9, "mean_absolute_difference_as_percent_of_the_mean_size": 15.2, "mean_absolute_difference_in_changes_between_members_as_percent_of_their_mean_size": 35.2}, "LDA against r²SCAN+rVV10": {"on_each_member's_sign": {"agree": 3, "disagree": 0}, "on_each_pair's_order": {"agree": 3, "disagree": 0}, "mean_difference": 4.37, "mean_absolute_difference_as_percent_of_the_mean_size": 1.2, "mean_absolute_difference_in_changes_between_members_as_percent_of_their_mean_size": 35.2}, "one-shot HSE06 against r²SCAN+rVV10": {"on_each_member's_sign": {"agree": 3, "disagree": 0}, "on_each_pair's_order": {"agree": 3, "disagree": 0}, "mean_difference": -105.0, "mean_absolute_difference_as_percent_of_the_mean_size": 18.2, "mean_absolute_difference_in_changes_between_members_as_percent_of_their_mean_size": 40.4}, "HSE06 against r²SCAN+rVV10": {"on_each_member's_sign": {"agree": 3, "disagree": 0}, "on_each_pair's_order": {"agree": 3, "disagree": 0}, "mean_difference": -106.0, "mean_absolute_difference_as_percent_of_the_mean_size": 18.3, "mean_absolute_difference_in_changes_between_members_as_percent_of_their_mean_size": 42.1}}}, {"quantity": "the film's gap, in eV", "methods_and_checks": ["Single points, in VASP unless another code is named, on r²SCAN+rVV10 structures that the learned potential PET-MAD searched, at 0 K with static nuclei. One-shot HSE06 is HSE06's energy and levels on r²SCAN+rVV10's orbitals, without self-consistency. The crystals' ionisation energies in HSE06, one-shot or self-consistent, against 9 from photoemission on oxides and GaN: 7% off on average (our mark is 10%), and 3 are too large in size; the changes between them are 71% off (mark 50%), and 24 of 27 go the right way. This missed our marks. A search with twice the effort, from another seed, found a lower form, by over 0.02 J/m², in 0 of 40 bare films that keep their phase. The largest gain was 0.00 J/m², or 0% of their mean surface energy. The records give the forms so found, but a film with no such start may have missed as much. One-shot gaps are wider than self-consistent ones by 10% in TiO2, 32% in CeO2, and within 5% of them in our other compounds that had both."], "members": [{"member": "HfO2", "note": "It has left its phase, as it was cut, and its middle fits the monoclinic (P2₁/c) crystal.", "r²SCAN+rVV10": 4.19, "one-shot HSE06": 5.4, "HSE06": 5.26}, {"member": "ZrO2", "note": "It has left its phase, as it was cut, and its middle fits the monoclinic (P2₁/c) crystal.", "r²SCAN+rVV10": 3.91, "one-shot HSE06": 5.11, "HSE06": 4.99}, {"member": "Hf0.5Zr0.5O2", "note": "It has left its phase, as it was cut, and its middle fits the monoclinic (P2₁/c) crystal.", "r²SCAN+rVV10": 4.03, "one-shot HSE06": 5.25, "HSE06": 5.12}], "agreement": {"margin": 0.05, "all methods": {"on_each_member's_sign": {"agree": 3, "disagree": 0}, "on_each_pair's_order": {"agree": 3, "disagree": 0}}, "one-shot HSE06 against r²SCAN+rVV10": {"on_each_member's_sign": {"agree": 3, "disagree": 0}, "on_each_pair's_order": {"agree": 3, "disagree": 0}, "mean_difference": 1.21, "mean_absolute_difference_as_percent_of_the_mean_size": 29.9, "mean_absolute_difference_in_changes_between_members_as_percent_of_their_mean_size": 7.1}, "HSE06 against r²SCAN+rVV10": {"on_each_member's_sign": {"agree": 3, "disagree": 0}, "on_each_pair's_order": {"agree": 3, "disagree": 0}, "mean_difference": 1.08, "mean_absolute_difference_as_percent_of_the_mean_size": 26.7, "mean_absolute_difference_in_changes_between_members_as_percent_of_their_mean_size": 7.1}}}, {"quantity": "the vacuum's level beside the polarisation's negative face, over that beside its positive one, in eV", "methods_and_checks": ["Single points, in VASP unless another code is named, on r²SCAN+rVV10 structures that the learned potential PET-MAD searched, at 0 K with static nuclei. One-shot HSE06 is HSE06's energy and levels on r²SCAN+rVV10's orbitals, without self-consistency. It hasn't been checked against measurements. A search with twice the effort, from another seed, found a lower form, by over 0.02 J/m², in 0 of 40 bare films that keep their phase. The largest gain was 0.00 J/m², or 0% of their mean surface energy. The records give the forms so found, but a film with no such start may have missed as much."], "members": [{"member": "HfO2", "note": "It has left its phase, as it was cut, and its middle fits the monoclinic (P2₁/c) crystal.", "r²SCAN+rVV10": 0.0, "r²SCAN": 0.0, "PBEsol": 0.0, "LDA": 0.0}, {"member": "ZrO2", "note": "It has left its phase, as it was cut, and its middle fits the monoclinic (P2₁/c) crystal.", "r²SCAN+rVV10": 0.0, "r²SCAN": 0.0, "PBEsol": 0.0, "LDA": 0.0}, {"member": "Hf0.5Zr0.5O2", "note": "It has left its phase, as it was cut, and its middle fits the monoclinic (P2₁/c) crystal.", "r²SCAN+rVV10": 0.0, "r²SCAN": 0.0, "PBEsol": 0.0, "LDA": 0.0}], "agreement": {"margin": 0.05, "all methods": {"on_each_member's_sign": {"agree": 0, "disagree": 0, "too_close_to_tell": 3}, "on_each_pair's_order": {"agree": 0, "disagree": 0, "too_close_to_tell": 3}}, "r²SCAN against r²SCAN+rVV10": {"on_each_member's_sign": {"agree": 0, "disagree": 0, "too_close_to_tell": 3}, "on_each_pair's_order": {"agree": 0, "disagree": 0, "too_close_to_tell": 3}, "mean_difference": 0.0, "mean_absolute_difference_as_percent_of_the_mean_size": null, "mean_absolute_difference_in_changes_between_members_as_percent_of_their_mean_size": null}, "PBEsol against r²SCAN+rVV10": {"on_each_member's_sign": {"agree": 0, "disagree": 0, "too_close_to_tell": 3}, "on_each_pair's_order": {"agree": 0, "disagree": 0, "too_close_to_tell": 3}, "mean_difference": 0.0, "mean_absolute_difference_as_percent_of_the_mean_size": null, "mean_absolute_difference_in_changes_between_members_as_percent_of_their_mean_size": null}, "LDA against r²SCAN+rVV10": {"on_each_member's_sign": {"agree": 0, "disagree": 0, "too_close_to_tell": 3}, "on_each_pair's_order": {"agree": 0, "disagree": 0, "too_close_to_tell": 3}, "mean_difference": 0.0, "mean_absolute_difference_as_percent_of_the_mean_size": null, "mean_absolute_difference_in_changes_between_members_as_percent_of_their_mean_size": null}}}]}